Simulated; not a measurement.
{"material": "amorphous SiO₂/largely crystalline HfO₂ with an oxide layer of 75% Rb and 25% Ga", "family": "dipole layers between amorphous silica and largely crystalline hafnia", "design": {"dopant": "Ga", "codopant": "Rb", "share": 75}, "added_cations_1e14_per_cm2": {"Ga": 1.81, "Rb": 5.44}, "method": "Learned potentials made this structure. NEP89 quenched the two films, and PET-MAD relaxed them, and then, with every mass set to 25 u, melted the middle of the stack at 5000 K, held it at 3200 K for 4.5 ps, cooled it to 1400 K in 9 ps and then to 100 K, and relaxed it. r²SCAN at 500 eV (PAW, Γ point, dipole correction) then relaxed it for up to 12 steps, towards 0.12 eV/Å. Atoms tagged 0 stayed where the potentials put them, and those tagged 2 moved as one body. The undoped stacks' and crystalline oxides' values were calculated beforehand in the DFT code, with the same PAW files. A threshold shift is the vacuum step of a blank, which is the same stack with a layer of HfO₂, less this stack's.", "check_against_measurements": "This method missed its check: for six elements, differences between mean shifts were 0.32 V off, where 0.25 was allowed and predicting no change gives 0.44. That supports a large change's direction, and not its size. The other quantities are unchecked. No measured shift was compared for Ga. No measured shift was compared for Rb.", "limits": "There is no silicon channel, gate metal or fixed charge, and the layer was put at the interface by hand. The potentials have no explicit long-range electrostatics. PET-MAD's energies favour large dipoles more than r²SCAN's do, so it probably exaggerates differences between layers. The slab's free faces can set its gap. The melt's height is fixed by an assumed volume for each oxide, which the added thickness mostly repeats.", "note": "This is one small glass. Its step scatters from glass to glass by 0.6 to 1.2 V, depending on the layer, so only the mean of many is a prediction. A state's shares are as the DFT code divides it among the atoms, and another division would give other shares.", "zero_of_the_shifts": "The blank only adds HfO₂ to HfO₂, which should shift nothing, yet its vacuum step lies 0.26 ± 0.05 V from that of the stack with no layer, for an unknown cause. So the zero of these shifts is unsure by about that much, and those from the blank were mostly more negative than the measured ones.", "threshold_shift_of_all_cells_V": {"mean": -1.394, "standard_error": 0.114, "cells": 125, "mean_from_the_stack_with_no_layer": -1.127}, "r2SCAN": {"vacuum_step_hafnia_less_silica_eV": 1.559, "slab_gap_eV": 2.684, "highest_filled_state_shares": {"O": 0.95, "Si": 0.0, "Hf": 0.05, "Rb": 0.0, "Ga": 0.0}, "lowest_empty_state_shares": {"O": 0.69, "Si": 0.29, "Hf": 0.0, "Rb": 0.02, "Ga": 0.0}, "threshold_shift_V": -2.106, "largest_force_left_eV_per_angstrom": 0.048, "dopants": {"Ga": {"effective_coordination_number": 4.31, "oxygen_bond_angstrom": 1.872, "share_of_its_oxygens_on_Si": 0.67, "share_of_its_oxygens_on_Hf": 0.44}, "Rb": {"effective_coordination_number": 6.08, "oxygen_bond_angstrom": 3.01, "share_of_its_oxygens_on_Si": 0.53, "share_of_its_oxygens_on_Hf": 0.53}}, "Si_O_Si_bridges": 43, "oxygens_on_one_Si": 9, "O_O_bonds": 0}, "structure_from_the_learned_potentials": {"cell_angstrom": [10.5, 10.5, 29.0], "elements": "O O Si Si O O O O O Si O O O Si Si Si O O Si O Si O O Si O Si O Si O O O O O O O Si Si O Si O Si Si Si O O O Si Si O Si O O O O Si O O Si O O O O O O Si O O O O O Si O Hf O O O O Hf Hf Hf O O O O O Hf O Hf O Hf O O O O Hf Hf O O Hf O O O Hf Hf Hf O O O O Hf O O Hf O O Hf Hf O O O O O O O O Hf O Hf O O O O Hf O O O Hf Hf O Hf O O Hf O Rb O Rb O Ga Rb Rb O Rb O O O Ga Rb", "tags": "01011100010100111110101100111011011000000010000101000001101110110101001122121222111121212111222212121112122211222112112212211112111212212221121211111111111111", "positions_angstrom": [[4.548, 9.423, 6.209], [9.793, 3.338, 9.433], [1.286, 8.733, 8.818], [0.551, 2.209, 9.818], [4.724, 7.16, 13.252], [3.777, 0.676, 10.493], [8.358, 1.677, 8.379], [8.595, 7.397, 7.672], [8.01, 4.345, 7.484], [4.188, 6.281, 10.172], [7.079, 8.586, 5.719], [0.01, 1.102, 10.862], [4.397, 6.359, 8.596], [4.321, 5.8, 7.099], [4.822, 8.258, 12.08], [3.724, 0.619, 12.137], [8.713, 8.032, 10.416], [7.623, 3.971, 10.97], [9.152, 4.488, 10.687], [0.946, 1.65, 8.361], [9.344, 7.183, 9.137], [2.76, 8.645, 8.13], [6.026, 1.432, 9.643], [4.053, 6.838, 14.735], [8.089, 6.135, 5.493], [7.242, 4.876, 6.14], [8.279, 8.596, 13.132], [4.441, 1.879, 9.665], [4.618, 1.702, 12.866], [6.336, 0.711, 5.237], [3.921, 7.739, 10.826], [2.847, 5.417, 10.463], [6.229, 2.314, 7.276], [4.251, 9.656, 12.63], [2.905, 3.967, 12.652], [0.662, 1.818, 6.75], [0.393, 9.435, 6.143], [3.767, 2.085, 8.211], [6.037, 2.273, 5.679], [2.039, 2.406, 6.174], [8.977, 3.139, 7.948], [6.831, 1.205, 8.277], [0.924, 10.365, 11.54], [0.237, 0.528, 5.844], [6.647, 10.227, 7.656], [4.456, 2.57, 5.538], [3.451, 2.866, 6.793], [7.798, 7.833, 11.812], [1.895, 8.942, 5.701], [2.929, 3.915, 11.076], [9.952, 2.892, 6.665], [6.951, 3.549, 5.167], [3.434, 4.455, 7.076], [9.718, 8.455, 5.55], [8.378, 7.651, 6.085], [4.303, 3.264, 10.465], [1.743, 3.05, 10.402], [3.227, 8.516, 6.556], [0.215, 9.431, 12.587], [10.151, 4.409, 11.857], [2.106, 0.638, 12.379], [3.613, 6.975, 6.229], [5.5, 5.63, 10.841], [6.325, 8.475, 11.496], [6.135, 9.835, 6.158], [9.09, 5.673, 9.603], [0.512, 7.299, 8.994], [7.613, 6.238, 12.18], [0.296, 9.447, 7.756], [5.799, 5.492, 6.533], [6.598, 4.973, 11.834], [1.396, 9.499, 10.235], [1.526, 0.207, 22.303], [5.361, 8.961, 21.824], [1.272, 7.0, 20.123], [0.158, 0.211, 23.776], [1.193, 5.033, 15.499], [9.363, 1.957, 23.403], [1.525, 7.207, 22.302], [9.363, 8.955, 23.406], [2.807, 5.593, 17.634], [9.706, 1.899, 18.895], [4.207, 6.726, 19.739], [9.418, 8.399, 19.377], [5.406, 7.21, 23.782], [5.991, 5.489, 19.641], [8.218, 0.207, 23.832], [2.732, 5.361, 19.647], [2.638, 1.957, 22.02], [9.627, 6.411, 19.65], [2.29, 8.208, 17.733], [6.608, 0.342, 20.176], [0.158, 7.21, 23.777], [8.218, 3.708, 23.83], [4.11, 8.956, 23.407], [6.774, 7.207, 22.308], [6.748, 3.618, 20.22], [0.111, 5.463, 21.819], [7.255, 9.198, 19.315], [7.886, 1.957, 22.02], [8.352, 5.055, 18.854], [1.452, 0.082, 20.167], [8.131, 3.065, 18.526], [1.526, 3.707, 22.302], [2.674, 4.023, 16.294], [8.217, 7.206, 23.833], [5.406, 0.209, 23.781], [7.887, 5.458, 22.019], [0.609, 10.407, 17.744], [5.145, 2.127, 19.697], [7.888, 8.956, 22.02], [5.406, 3.709, 23.782], [4.11, 5.457, 23.408], [4.306, 4.084, 19.635], [5.736, 5.96, 17.785], [4.111, 1.956, 23.409], [4.375, 7.48, 17.799], [7.128, 7.183, 20.14], [0.111, 8.962, 21.82], [5.36, 5.462, 21.825], [8.575, 2.538, 16.641], [0.158, 3.708, 23.775], [2.965, 3.708, 23.83], [6.319, 2.275, 18.134], [1.569, 2.659, 17.241], [1.401, 1.887, 19.091], [8.02, 10.059, 17.663], [6.775, 0.206, 22.309], [5.578, 8.91, 18.321], [10.472, 6.425, 17.915], [1.548, 3.715, 20.078], [2.966, 0.207, 23.831], [9.417, 0.722, 17.009], [0.111, 1.962, 21.818], [2.639, 8.958, 22.016], [3.417, 1.529, 19.012], [9.362, 5.457, 23.404], [6.774, 3.708, 22.308], [5.359, 1.962, 21.824], [1.151, 6.877, 16.329], [3.724, 2.687, 15.246], [2.965, 7.207, 23.83], [0.924, 8.976, 19.157], [2.638, 5.458, 22.018], [1.17, 6.605, 12.558], [2.551, 7.425, 14.872], [5.745, 0.539, 16.199], [4.915, 7.668, 15.826], [9.729, 9.162, 14.142], [10.327, 3.018, 14.194], [7.602, 6.348, 15.795], [6.019, 4.164, 13.079], [7.34, 1.125, 12.199], [4.069, 5.225, 14.955], [9.605, 0.238, 15.045], [10.307, 7.842, 15.254], [4.366, 3.491, 13.721], [2.314, 10.489, 15.529]]}, "structure_after_r2SCAN": {"cell_angstrom": [10.5, 10.5, 29.0], "elements": "O O Si Si O O O O O Si O O O Si Si Si O O Si O Si O O Si O Si O Si O O O O O O O Si Si O Si O Si Si Si O O O Si Si O Si O O O O Si O O Si O O O O O O Si O O O O O Si O Hf O O O O Hf Hf Hf O O O O O Hf O Hf O Hf O O O O Hf Hf O O Hf O O O Hf Hf Hf O O O O Hf O O Hf O O Hf Hf O O O O O O O O Hf O Hf O O O O Hf O O O Hf Hf O Hf O O Hf O Rb O Rb O Ga Rb Rb O Rb O O O Ga Rb", "tags": "01011100010100111110101100111011011000000010000101000001101110110101001122121222111121212111222212121112122211222112112212211112111212212221121211111111111111", "positions_angstrom": [[4.548, 9.423, 6.209], [9.806, 3.344, 9.407], [1.286, 8.733, 8.818], [0.578, 2.246, 9.812], [4.836, 7.159, 13.099], [3.759, 0.721, 10.48], [8.358, 1.677, 8.379], [8.595, 7.397, 7.672], [8.01, 4.345, 7.484], [4.214, 6.328, 10.173], [7.079, 8.586, 5.719], [0.07, 1.144, 10.868], [4.397, 6.359, 8.596], [4.321, 5.8, 7.099], [4.894, 8.315, 11.994], [3.766, 0.65, 12.128], [8.751, 8.063, 10.379], [7.633, 3.999, 10.892], [9.164, 4.501, 10.658], [0.946, 1.65, 8.361], [9.354, 7.191, 9.132], [2.76, 8.645, 8.13], [6.03, 1.444, 9.639], [4.157, 6.888, 14.589], [8.089, 6.135, 5.493], [7.242, 4.876, 6.14], [8.305, 8.62, 13.098], [4.453, 1.909, 9.668], [4.661, 1.748, 12.82], [6.336, 0.711, 5.237], [3.977, 7.82, 10.739], [2.879, 5.478, 10.505], [6.229, 2.314, 7.276], [4.331, 9.695, 12.584], [2.908, 3.925, 12.624], [0.662, 1.818, 6.75], [0.393, 9.435, 6.143], [3.767, 2.085, 8.211], [6.037, 2.273, 5.679], [2.039, 2.406, 6.174], [8.977, 3.139, 7.948], [6.831, 1.205, 8.277], [0.968, 10.38, 11.52], [0.237, 0.528, 5.844], [6.647, 10.227, 7.656], [4.456, 2.57, 5.538], [3.451, 2.866, 6.793], [7.834, 7.877, 11.775], [1.895, 8.942, 5.701], [2.953, 3.951, 11.055], [9.952, 2.892, 6.665], [6.951, 3.549, 5.167], [3.434, 4.455, 7.076], [9.718, 8.455, 5.55], [8.378, 7.651, 6.085], [4.326, 3.321, 10.414], [1.771, 3.128, 10.315], [3.227, 8.516, 6.556], [0.232, 9.397, 12.486], [10.168, 4.375, 11.814], [2.148, 0.62, 12.383], [3.613, 6.975, 6.229], [5.548, 5.675, 10.776], [6.388, 8.527, 11.393], [6.135, 9.835, 6.158], [9.115, 5.674, 9.565], [0.512, 7.299, 8.994], [7.67, 6.267, 12.095], [0.296, 9.447, 7.756], [5.799, 5.492, 6.533], [6.636, 5.015, 11.772], [1.43, 9.543, 10.192], [1.675, 0.361, 22.054], [5.51, 9.115, 21.575], [1.411, 7.145, 19.893], [0.307, 0.365, 23.527], [1.32, 5.11, 15.346], [9.512, 2.11, 23.154], [1.674, 7.361, 22.053], [9.512, 9.109, 23.157], [2.906, 5.722, 17.443], [9.792, 2.009, 18.683], [4.352, 6.878, 19.524], [9.542, 8.498, 19.165], [5.555, 7.364, 23.533], [6.126, 5.617, 19.412], [8.367, 0.36, 23.582], [2.869, 5.526, 19.467], [2.787, 2.111, 21.77], [9.717, 6.512, 19.473], [2.42, 8.32, 17.53], [6.756, 0.502, 19.924], [0.308, 7.364, 23.527], [8.367, 3.861, 23.581], [4.26, 9.109, 23.158], [6.924, 7.361, 22.059], [6.874, 3.741, 19.968], [0.26, 5.617, 21.57], [7.396, 9.331, 19.126], [8.035, 2.111, 21.771], [8.458, 5.168, 18.627], [1.582, 0.238, 19.928], [8.219, 3.177, 18.299], [1.675, 3.861, 22.053], [2.741, 4.082, 16.217], [8.366, 7.36, 23.584], [5.556, 0.363, 23.532], [8.036, 5.612, 21.77], [0.681, 10.448, 17.528], [5.249, 2.276, 19.463], [8.038, 9.11, 21.771], [5.556, 3.863, 23.533], [4.259, 5.61, 23.159], [4.432, 4.234, 19.416], [5.841, 6.087, 17.563], [4.26, 2.11, 23.16], [4.51, 7.632, 17.615], [7.289, 7.303, 19.896], [0.26, 9.115, 21.57], [5.509, 5.616, 21.576], [8.685, 2.659, 16.413], [0.307, 3.862, 23.525], [3.114, 3.862, 23.581], [6.401, 2.412, 17.883], [1.546, 2.728, 17.031], [1.489, 2.046, 18.937], [8.144, 10.178, 17.462], [6.924, 0.36, 22.06], [5.729, 9.049, 18.103], [10.585, 6.487, 17.742], [1.672, 3.882, 19.838], [3.115, 0.36, 23.582], [9.535, 0.843, 16.833], [0.26, 2.116, 21.568], [2.788, 9.111, 21.767], [3.506, 1.73, 18.741], [9.511, 5.611, 23.155], [6.923, 3.861, 22.059], [5.508, 2.116, 21.575], [1.295, 6.952, 16.215], [3.806, 2.734, 15.198], [3.114, 7.361, 23.58], [1.029, 9.098, 18.99], [2.787, 5.611, 21.769], [1.132, 6.575, 12.609], [2.658, 7.476, 14.686], [5.9, 0.621, 16.008], [5.018, 7.765, 15.63], [9.786, 9.207, 14.077], [10.563, 3.012, 14.144], [7.822, 6.382, 15.744], [6.068, 4.18, 12.993], [7.441, 1.302, 12.453], [4.169, 5.274, 14.808], [9.64, 0.337, 14.845], [10.408, 7.882, 15.13], [4.418, 3.579, 13.702], [2.522, 10.542, 15.521]]}, "run_times": ["melt and quench of 2 cells with the learned potential PET-MAD, 64 runs (158 atoms): 2,617 to 5,335 s each on 4 vCPUs (AMD EPYC, Intel Xeon).", "r²SCAN relaxation, 125 runs (158 atoms): 124 to 1,173 s each on 16 vCPUs (AMD EPYC, Intel Xeon).", "HSE06 single point, 4 runs (158 atoms): 615 to 832 s each on 16 vCPUs (Intel Xeon)."]}